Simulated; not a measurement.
{"formula": "Li3Pm3ZrSe8", "space_group": "R-3m", "property": "effective masses", "method": {"name": "r²SCAN+rVV10 without spin–orbit coupling or phonons, as the bare bands' conductivity masses, averaged over each edge's carriers at 300 K", "program": "Our DFT code and BoltzTraP2 26.3.1", "known_error": "We have no test with 4f electrons in the core, and in our tests against HSE06 with spin–orbit coupling, r²SCAN's mean masses were 8% off for the electrons of 12 semiconductors and 13% off for the holes of nine, which were mostly too light."}, "notes": ["A carrier's mass is the harmonic mean over directions.", "The distance to the next band is the least at one k-point, among the states within 0.1 eV of the edge.", "Real 4f levels, which are left out, can lie within the gap, and then take the place of a band edge.", "The remaining notes are on the crystal's structure and ground state.", "Pm is calculated as trivalent, with its 4f electrons held in the core, so their moment and levels are left out. Its PAW file is pslibrary's, regenerated with an added f projector that was set by agreement with VASP.", "The gap in r²SCAN+rVV10 is typically 20 to 30% too narrow, by our tests."], "structure": {"cell": {"a": 8.206, "c": 19.248}, "sites": [["Li", "9d", 0.5, 0, 0.5], ["Pm", "9e", 0.5, 0, 0], ["Zr", "3a", 0, 0, 0], ["Se", "6c", 0, 0, 0.2463], ["Se", "18h", 0.1556, 0.8444, 0.0827]], "relaxed_in": "r²SCAN+rVV10", "starting_structure": "a calculated one from the Alexandria database"}, "values": {"electron_mass_mₑ": 0.56, "electron_masses_by_direction_mₑ": {"in the ab plane": 0.44, "along c": 1.2}, "electron_density_of_states_mass_mₑ": 0.56, "effective_density_of_conduction_states_at_300_K_per_cm3": 1.1e+19, "conduction_bottom_at": "Γ", "distance_to_the_next_conduction_band_eV": 0.14, "hole_mass_mₑ": 0.78, "hole_masses_by_direction_mₑ": {"in the ab plane": 2.1, "along c": 0.35}, "hole_density_of_states_mass_mₑ": 1.9, "effective_density_of_valence_states_at_300_K_per_cm3": 6.4e+19, "valence_top_at": "Γ", "distance_to_the_next_valence_band_eV": 0.1}, "ground_state": {"method": "r²SCAN+rVV10", "program": "our DFT code", "energy_above_hull_meV_per_atom": 23, "magnetic_order_without_4f_moments": "none"}, "run_times": {"this_property": ["Our DFT code, r²SCAN+rVV10 single point with band energies, 6 runs (15 atoms, 3×3×3 k-mesh): from 9 s (bands at 26 k-points) to 33 s (bands at 320 k-points) on 16 vCPUs (Intel Xeon), summing to 2.0 min.", "Our DFT code, r²SCAN+rVV10 single point with band energies (15 atoms, 3×3×3 k-mesh, bands at 1 k-point): 12 s on 4 vCPUs (Intel Xeon).", "BoltzTraP2, band interpolation and Boltzmann transport (15 atoms, 6 bands, 289 irreducible k-points): 11 s on 4 vCPUs (AMD EPYC).", "Together these used 34 vCPU-minutes."]}}